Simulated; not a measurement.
{"series": "Knocking atoms off Si(100)-(2×1), with one NH₂ and one H on each dimer, and every NH₂ on the same side of the row, along the normal", "what_changes": "the kicked atoms", "about": "These values are gathered from the members' own records, and the series may have further members that aren't given here. A pair of members is compared in the methods that have both. The methods disagree on it if two put it in opposite orders, each by more than any stated margin, and it's otherwise too close to tell if one is within that margin. Signs are counted likewise. A percentage is null where the mean size is within the margin. Agreement between methods doesn't show that they're right.", "quantities": [{"quantity": "the least kick that takes it off, in eV", "methods_and_checks": ["Molecular dynamics in r²SCAN in VASP, on few k-points, with each threshold found to within 3%. Where surfaces are compared, each has one site, chosen for its few bonds to the host, and beside a foreign atom if any is. It needn't be the easiest site. A group's atoms all get the same velocity, and the threshold for a recoil of just one of them could be quite different. A sample was searched again in other functionals. Three thresholds in r²SCAN were checked against electron-beam damage. A threshold's largest part is the energy to free an atom, which was checked by 24 elements' cohesive energies, without zero-point or spin–orbit terms. In r²SCAN those are a mean of 0.36 eV (6%) off, and the differences between elements 0.51 eV (25%), of which 94% have the right sign. The three thresholds meet the marks that were set beforehand, but those differences miss theirs, of 20%, so a comparison between elemental solids is rough."], "members": [{"member": "H from atom 73, with 1 bond to N", "r²SCAN": 5.3}, {"member": "H from atom 78, with 1 bond to Si", "r²SCAN": 3.59}, {"member": "NH₂ from atom 72, with 1 bond to Si", "r²SCAN": 4.67}, {"member": "Si from atom 40, with 4 bonds to Si", "r²SCAN": 12.8}, {"member": "Si(NH₂) from atom 48, with 3 bonds to Si", "note": "After a weaker kick it comes back while moving fast sideways, and might then bounce off.", "r²SCAN": 8.28}, {"member": "SiH from atom 50, with 3 bonds to Si", "r²SCAN": 9.43}]}, {"quantity": "the frozen removal energy, in eV", "methods_and_checks": ["In VASP, on few k-points. The energy to take the kicked atoms far away with every atom frozen, theirs and the slab's, as single points on the r²SCAN structure. The slab and the free atoms are each neutral, and each the lowest that a few starting spins led to. The other methods start from r²SCAN's electronic states, and only rVV10 has long-range dispersion. Nothing relaxes, so it's more than a desorption energy. It can't be measured."], "members": [{"member": "H from atom 73, with 1 bond to N", "r²SCAN": 4.65, "r²SCAN+rVV10": 4.67, "PBEsol": 4.79, "RPBE": 4.46, "HSE06": 4.78}, {"member": "H from atom 78, with 1 bond to Si", "r²SCAN": 3.49, "r²SCAN+rVV10": 3.5, "PBEsol": 3.49, "RPBE": 3.34, "HSE06": 3.48}, {"member": "NH₂ from atom 72, with 1 bond to Si", "r²SCAN": 3.86, "r²SCAN+rVV10": 3.95, "PBEsol": 4.24, "RPBE": 3.62, "HSE06": 3.94}, {"member": "Si from atom 40, with 4 bonds to Si", "r²SCAN": 8.92, "r²SCAN+rVV10": 9.07, "PBEsol": 8.99, "RPBE": 8.11, "HSE06": 9.08}, {"member": "Si(NH₂) from atom 48, with 3 bonds to Si", "r²SCAN": 6.19, "r²SCAN+rVV10": 6.41, "PBEsol": 6.18, "RPBE": 5.42, "HSE06": 6.28}, {"member": "SiH from atom 50, with 3 bonds to Si", "r²SCAN": 7.04, "r²SCAN+rVV10": 7.21, "PBEsol": 7.05, "RPBE": 6.32, "HSE06": 7.11}], "agreement": {"margin": 0.1, "all methods": {"on_each_member's_sign": {"agree": 6, "disagree": 0}, "on_each_pair's_order": {"agree": 15, "disagree": 0}}, "r²SCAN+rVV10 against r²SCAN": {"on_each_member's_sign": {"agree": 6, "disagree": 0}, "on_each_pair's_order": {"agree": 15, "disagree": 0}, "mean_difference": 0.11, "mean_absolute_difference_as_percent_of_the_mean_size": 1.9, "mean_absolute_difference_in_changes_between_members_as_percent_of_their_mean_size": 4.1}, "PBEsol against r²SCAN": {"on_each_member's_sign": {"agree": 6, "disagree": 0}, "on_each_pair's_order": {"agree": 15, "disagree": 0}, "mean_difference": 0.0983, "mean_absolute_difference_as_percent_of_the_mean_size": 1.8, "mean_absolute_difference_in_changes_between_members_as_percent_of_their_mean_size": 6.4}, "RPBE against r²SCAN": {"on_each_member's_sign": {"agree": 6, "disagree": 0}, "on_each_pair's_order": {"agree": 15, "disagree": 0}, "mean_difference": -0.48, "mean_absolute_difference_as_percent_of_the_mean_size": 8.4, "mean_absolute_difference_in_changes_between_members_as_percent_of_their_mean_size": 14.4}, "HSE06 against r²SCAN": {"on_each_member's_sign": {"agree": 6, "disagree": 0}, "on_each_pair's_order": {"agree": 15, "disagree": 0}, "mean_difference": 0.0867, "mean_absolute_difference_as_percent_of_the_mean_size": 1.6, "mean_absolute_difference_in_changes_between_members_as_percent_of_their_mean_size": 2.7}}}]}